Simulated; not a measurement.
{"reaction": "Mn(iPr-fmd)2 → Mn(iPr-fmd) + iPr-fmd", "what": "Loss of iPr-fmd from bis(N,N'-diisopropylformamidinato)manganese as a radical, in the gas", "ligands": {"iPr-fmd": "N,N'-diisopropylformamidinato"}, "about": "Each species is calculated as one uncharged molecule in vacuum, in its lowest form found, whatever its form in a real solid, liquid or vapour. Molecules are chosen to fill series, and some have never been made.", "series": ["Loss of iPr-fmd from M(iPr-fmd)2 as a radical, in the gas", "Loss of X from MnX2 as a radical, in the gas"], "method": {"program": "The DFT code, in Gaussian basis sets, with all electrons and scalar relativity (X2C).", "structures": "Shapes, conformers and spins were searched with the learned potential OrbMol-v2. The lowest few of each spin were then relaxed in PBE0-D3(BJ), which also gave the harmonic vibrations. That used x2c-TZVPPall on C and H, and the energies' basis on other atoms.", "energies": "Single points on those structures, each with a search for lower electronic states, in x2c-TZVPPall (quadruple zeta from K on) with added diffuse functions, and with no counterpoise correction. Open shells are unrestricted, and so is a singlet where that lowers it. Each species has the spin that is lowest in ωB97M-V, which is the main method. ωB97M(2) is a double hybrid. Its second-order term can fail badly for a partly filled d shell, above all in the first row.", "thermal_terms": "An ideal gas at 1 bar, of rigid rotors with PBE0-D3(BJ)'s unscaled harmonic vibrations. The entropy of modes under about 100 cm⁻¹ is damped by Grimme's formula. Only one conformer counts, so entropies and free energies of floppy molecules are rough. All the methods share these terms, and the spin–orbit shift.", "charges_and_bond_orders": "Intrinsic charges and spin populations come from the DFT code's own form of intrinsic atomic orbitals, and bond orders are Wiberg–Mayer indices in similar orbitals.", "spin_orbit_coupling": "Only degenerate radicals' first-order lowering is counted, from their PBE0 orbitals, or for a free atom from the DFT code's built-in PBE atom."}, "check_against_measurements": "This reaction counts as unchecked, as the check had too few cases like it. On 30 measured transition metals' bond enthalpies (nearly all to F, Cl or methyl, and none of them to Zr or Hf), ωB97M-V is off by a mean of 18 kJ/mol (4.8%), and passes the marks that were set beforehand.", "check_of_the_search": "Of 139 random reactions that were searched again, with 2.5 times the effort and other random starts, 0 of 263 species and 2 of 32 saddles came out over 4 kJ/mol lower. The largest fall in a barrier was 41 kJ/mol (13%). The reaction enthalpies moved by a mean of 0.1 kJ/mol (0.04%). That leaves out 1 whose repeat hadn't ended.", "products_less_reactants": {"enthalpy_at_298_K_kJ_per_mol": {"ωB97M-V": 403.1, "PBE0-D3(BJ)": 382.4, "r²SCAN-D4": 371.5, "ωB97M(2)": 393.9}, "agreement": "The 4 values agree on its sign. They span 32 kJ/mol, or 8% of ωB97M-V's.", "its_parts_kJ_per_mol": {"ωB97M-V electronic energy": 410.9, "spin–orbit shift": 0.0, "PBE0-D3(BJ) zero-point energy": -6.4, "heating to 298 K": -1.4}, "PBE0-D3(BJ)_entropy_at_298_K_J_per_mol_K": 206, "ωB97M-V_Gibbs_energy_at_1_bar_kJ_per_mol": {"298 K": 342, "500 K": 297, "700 K": 252}, "D3(BJ)_dispersion's_part_of_PBE0's_value_kJ_per_mol": 20.4}, "the_broken_bond_in_PBE0-D3(BJ)": {"ligand": "iPr-fmd", "binds": "by 2 of its 2 possible donor atoms", "distances_Å": {"Mn–N": [2.112, 2.113]}, "sum_of_those_bonds'_orders": 0.62, "ligand's_intrinsic_charge_e": -0.64, "ligand's_Bader_charge_e": -0.71, "electronic_energy_to_part_the_unrelaxed_fragments_kJ_per_mol": 403, "their_relaxation_afterwards_kJ_per_mol": {"the rest": 0, "the ligand": -14}}, "ceilings_on_the_rate": {"method": "A rough ceiling, as no path was searched: the equilibrium constant, times the rate at which the two products would rejoin if every collision of hard spheres 5 Å across did so, and at most kT/h. A barrier to rejoining, a change of spin or the need to line up makes the real rate lower, perhaps by powers of ten. It's the forward rate alone, in the high-pressure limit, so a small molecule at a reactor's pressure can be far slower, and a surface far faster. The rates aren't checked against measurements, and an error of 10 kJ/mol changes one 8-fold at 300 °C. The methods share their entropies, whose error can be tenfold too, and isn't in the spread.", "200 °C": {"log10_of_the_rate_per_s": {"ωB97M-V": -23.8, "PBE0-D3(BJ)": -21.5, "r²SCAN-D4": -20.3, "ωB97M(2)": -22.8}, "spread_across_methods_in_powers_of_ten": 3.5, "in_ωB97M-V": {"set_by": "the products' parting", "ΔH_kJ_per_mol": 401, "log10_of_the_prefactor_of_exp(−ΔH/RT)_per_s": 20.5}}, "300 °C": {"log10_of_the_rate_per_s": {"ωB97M-V": -15.9, "PBE0-D3(BJ)": -14.1, "r²SCAN-D4": -13.1, "ωB97M(2)": -15.1}, "spread_across_methods_in_powers_of_ten": 2.9, "in_ωB97M-V": {"set_by": "the products' parting", "ΔH_kJ_per_mol": 400, "log10_of_the_prefactor_of_exp(−ΔH/RT)_per_s": 20.5}}, "400 °C": {"log10_of_the_rate_per_s": {"ωB97M-V": -10.4, "PBE0-D3(BJ)": -8.8, "r²SCAN-D4": -8.0, "ωB97M(2)": -9.7}, "spread_across_methods_in_powers_of_ten": 2.5, "in_ωB97M-V": {"set_by": "the products' parting", "ΔH_kJ_per_mol": 398, "log10_of_the_prefactor_of_exp(−ΔH/RT)_per_s": 20.5}}}, "species": [{"species": "Mn(iPr-fmd)2", "name": "bis(N,N'-diisopropylformamidinato)manganese", "formula": "C14H30MnN4", "spin": "sextet", "⟨S²⟩_in_ωB97M-V": 8.755, "spins_tried": ["doublet", "quartet", "sextet"], "starts_relaxed": {"by the learned potential": 62, "by DFT, until clearly higher": 6}, "in_PBE0-D3(BJ)": {"bonds_to_the_centre": [{"ligand": "iPr-fmd", "count": 2, "binds": "by 2 of its 2 possible donor atoms", "distances_Å": {"Mn–N": [2.112, 2.113]}, "sum_of_those_bonds'_orders": 0.62, "ligand's_intrinsic_charge_e": -0.64}], "angles_degrees": {"N–Mn–N": [64, 135, 136, 137]}, "centre's_charge_e": {"intrinsic": 1.29, "Bader": 1.41}, "centre's_intrinsic_spin_population": 4.76, "dipole_moment_D": 0.01, "highest_filled_level_eV": -5.51, "orbital_gap_eV": 5.17, "zero_point_energy_kJ_per_mol": 1131.9, "entropy_at_298_K_J_per_mol_K": 716, "strongest_harmonic_infrared_bands_[cm⁻¹,km/mol]": [[1374, 304], [1625, 1545], [3041, 177], [3119, 282], [3128, 234]], "atoms_Å": "Mn 0.000 0.000 0.000; C -3.735 -0.482 1.334; C -3.144 0.888 1.035; C -3.718 1.459 -0.254; N -1.709 0.803 0.948; C -0.926 1.451 1.780; N 0.370 1.295 1.627; C 1.320 1.970 2.473; C 2.184 2.912 1.647; C 2.177 0.953 3.213; H -3.466 -1.185 0.541; H -4.825 -0.440 1.397; H -3.347 -0.874 2.276; H -3.412 1.566 1.860; H -3.318 2.455 -0.448; H -4.807 1.523 -0.210; H -3.447 0.818 -1.097; H -1.337 2.096 2.571; H 0.773 2.567 3.218; H 1.570 3.660 1.144; H 2.918 3.427 2.271; H 2.723 2.348 0.881; H 2.911 1.445 3.855; H 2.716 0.328 2.496; H 1.558 0.299 3.829; C -0.233 1.068 -3.841; C 1.028 0.469 -3.235; C 2.097 1.534 -3.040; N 0.721 -0.165 -1.978; C 0.936 -1.446 -1.780; N 0.633 -1.926 -0.594; C 0.811 -3.318 -0.272; C 1.784 -3.469 0.889; C -0.531 -3.958 0.056; H -0.021 1.561 -4.792; H -0.986 0.296 -4.009; H -0.658 1.809 -3.159; H 1.419 -0.289 -3.931; H 1.746 2.290 -2.333; H 2.337 2.033 -3.982; H 3.011 1.096 -2.637; H 1.350 -2.089 -2.571; H 1.234 -3.836 -1.146; H 2.755 -3.039 0.638; H 1.400 -2.945 1.767; H 1.926 -4.519 1.153; H -0.988 -3.448 0.908; H -0.416 -5.013 0.311; H -1.215 -3.877 -0.790"}}, {"species": "Mn(iPr-fmd)", "name": "(N,N'-diisopropylformamidinato)manganese", "formula": "C7H15MnN2", "spin": "septet", "⟨S²⟩_in_ωB97M-V": 12.003, "spins_tried": ["singlet", "triplet", "quintet", "septet"], "electronic_energies_of_other_low_spins_over_this_one_kJ_per_mol": {"broken-symmetry quintet (a mixture of spins, with ⟨S²⟩ = 6.84 in ωB97M-V)": {"ωB97M-V": 29.8, "PBE0-D3(BJ)": 62.8, "r²SCAN-D4": 71.6, "ωB97M(2)": 62.7}}, "starts_relaxed": {"by the learned potential": 64, "by DFT, until clearly higher": 4}, "in_PBE0-D3(BJ)": {"bonds_to_the_centre": [{"ligand": "iPr-fmd", "count": 1, "binds": "by 2 of its 2 possible donor atoms", "distances_Å": {"Mn–N": [2.13, 2.13]}, "sum_of_those_bonds'_orders": 0.59, "ligand's_intrinsic_charge_e": -0.73}], "angles_degrees": {"N–Mn–N": [64]}, "centre's_charge_e": {"intrinsic": 0.73, "Bader": 0.69}, "centre's_intrinsic_spin_population": 5.71, "dipole_moment_D": 2.21, "highest_filled_level_eV": -4.43, "orbital_gap_eV": 3.21, "zero_point_energy_kJ_per_mol": 565.5, "entropy_at_298_K_J_per_mol_K": 480, "strongest_harmonic_infrared_bands_[cm⁻¹,km/mol]": [[1376, 168], [1617, 638], [2989, 136], [3121, 123], [3129, 115]], "atoms_Å": "Mn 0.000 0.000 0.000; C 2.888 2.062 1.893; C 2.349 2.468 0.529; C 1.454 3.694 0.639; N 1.627 1.374 -0.070; C 2.014 0.839 -1.206; N 1.298 -0.155 -1.682; C 1.645 -0.803 -2.922; C 0.524 -0.637 -3.937; C 1.950 -2.275 -2.682; H 3.438 2.882 2.359; H 2.062 1.787 2.554; H 3.553 1.202 1.807; H 3.203 2.722 -0.117; H 1.988 4.532 1.092; H 1.095 4.002 -0.344; H 0.585 3.468 1.261; H 2.904 1.209 -1.738; H 2.551 -0.326 -3.327; H 0.773 -1.123 -4.883; H -0.396 -1.087 -3.555; H 0.329 0.419 -4.131; H 1.073 -2.774 -2.261; H 2.775 -2.391 -1.978; H 2.214 -2.780 -3.614"}}, {"species": "iPr-fmd", "name": "the neutral radical of the N,N'-diisopropylformamidinato ligand", "formula": "C7H15N2", "smiles": "CC(C)[N]C=NC(C)C", "spin": "doublet", "⟨S²⟩_in_ωB97M-V": 0.785}], "run_times": ["search over shapes, conformers and spins, with the learned potential OrbMol-v2, 3 runs (24 to 49 atoms): 85 to 1,255 s each on 4 vCPUs (AMD EPYC, Intel Xeon).", "PBE0-D3(BJ) relaxations and vibrations, in the DFT code (49 atoms): 2,620 s on 32 vCPUs (AMD EPYC).", "single points in four functionals, with PBE0's charges and bond orders, in the DFT code (49 atoms): 345 s on 32 vCPUs (AMD EPYC).", "PBE0-D3(BJ) relaxations and vibrations, in the DFT code, 2 runs (24 to 25 atoms): 159 to 2,073 s each on 8 vCPUs (AMD EPYC).", "single points in four functionals, with PBE0's charges and bond orders, in the DFT code, 3 runs (24 to 25 atoms): 88 to 817 s each on 8 vCPUs (AMD EPYC).", "PBE0-D3(BJ) single points of the two unrelaxed fragments, in the DFT code (25 atoms): 18 s on 16 vCPUs (AMD EPYC)."]}